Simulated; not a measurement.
{"material": "Fm-3m HfC(100) on I4/mcm Mo₅Si₃(100)", "family": "joints between two conductors", "design": {"substrate": "Mo5Si3", "film": "HfC", "fit": 1}, "method": "One abrupt interface between two stoichiometric slabs in vacuum, at 0 K, with the film strained to the substrate. Indices are on the axes of each space group's standard setting. Each crystal was relaxed beforehand in r²SCAN+rVV10 in VASP. The learned potential PET-MAD ranked its faces and endings, and with D3 chose the arrangement, and but for magnetic metals and some other magnets set the film's thinning and inner displacements and each slab's far face, which DFT holds as they are. r²SCAN+rVV10 in our DFT code (PAW, 480 eV, dipole correction) relaxed up to 6 Å on each side of the interface, and the same atoms of each slab alone, for up to three pairs of endings. The values are those of the pair with the highest work of separation less the cost of its two cuts, which is the potential's less what the bare slabs gain in DFT.", "check_against_measurements": {"summary": "The works were compared with published values for 30 pairs. The 6 pairs of solid elements, whose values rest on estimated surface energies, were 0.27 J/m² off (root mean square), but the 24 of a metal on a carbide, nitride or boride, mostly measured as liquid drops and then raised by 28% (the median by which the solid metals' calculated surface energies exceed their liquids' measured surface tensions), were 1.3 J/m² too high on average, and their differences hardly beat predicting none (1.15 against 1.26 J/m²). The work functions of 41 faces, nearly all of elements, were 0.31 eV off, and 0.11 eV too low on average. Works between other compounds, and the distance, are unchecked. About a fifth of the library was added after this comparison: most of its magnets, ordered alloys and semimetals, every crystal of over 24 atoms, and those with Pr, Nd or a noble gas.", "properties": {"work of separation": {"bar": "missed, with an error in a change of 1.18 J/m², against a bar of 0.45 and 1.44 for predicting no change", "least_change_taken_as_resolved": "1.45 J/m²"}, "contact potential": {"bar": "missed, with an error in a change of 0.41 eV, against a bar of 0.30 and 0.82 for predicting no change", "least_change_taken_as_resolved": "0.45 eV"}}}, "warnings": ["Nothing tests whether the two crystals would react, or whether this interface could be grown. Other faces, endings or oxygen contents can give very different values."], "substrate": {"formula": "Mo5Si3", "space_group": "I4/mcm", "lattice_lengths_A": [9.634, 9.634, 4.892], "face": "(100)", "cells_in_the_ending": 1, "outer_planes_before_relaxing": "Mo₂, Mo₂Si₂ at 0.7 Å, Mo₂ at 1.5 Å, Si₂ at 2.4 Å", "bare_work_function_eV": 4.33}, "film": {"formula": "HfC", "space_group": "Fm-3m", "lattice_lengths_A": [4.632, 4.632, 4.632], "face": "(100)", "cells_in_the_ending": 1, "outer_planes_before_relaxing": "HfC, HfC at 2.3 Å", "note": "The lattice lengths are the unstrained crystal's, and the bare levels the strained film's.", "bare_work_function_eV": 4.11}, "fit": "9 cells of HfC(100) on 2 of Mo₅Si₃(100), with [01-1] along [010], in 94.3 Å² and 186 atoms; the film is strained by −0.4% and −2.0% in the plane and +0.6% along its normal", "values": {"work_of_separation_J_per_m2": 3.09, "shortest_distance_across_A": 2.13, "contact_potential_eV": -0.22}, "standard_errors": {}, "definitions": {"work_of_separation_J_per_m2": "The energy to part the interface into two relaxed slabs, with the film still strained.", "shortest_distance_across_A": "The shortest distance between an atom of the substrate and one of the film.", "contact_potential_eV": "The film's work function less the substrate's, on the bare faces that join."}, "search": ["the learned potential PET-MAD, with D3's dispersion, relaxed 30 placings of 3 pairs of endings, and has a work of separation of 3.40 J/m² for this one", "Mo₅Si₃ ends, before relaxing and in one cell of its face, in Mo₂, Mo₂Si₂ at 0.7 Å, Mo₂ at 1.5 Å, Si₂ at 2.4 Å", "HfC ends, before relaxing and in one cell of its face, in HfC, HfC at 2.3 Å"], "other_endings": ["in the same DFT with Mo₅Si₃ ending in Si₂, Mo₂ at 0.5 Å, Mo₂ at 1.0 Å, Si₂ at 1.6 Å, which ranks 0.20 J/m² behind: contact potential −0.50 eV and work of separation 2.91 J/m² (its joined cell's furthest atom, of Mo, moved 0.83 Å)", "in the same DFT with Mo₅Si₃ ending in Mo₂, Si₂ at 1.0 Å, Mo₂ at 1.9 Å, Mo₂Si₂ at 2.7 Å, which ranks 1.02 J/m² behind: contact potential −0.07 eV and work of separation 1.85 J/m² (its joined cell's furthest atom, of Mo, moved 0.44 Å)"], "bonding": "shortest distance across 2.13 Å (C–Mo, the film's atom first); contacts within 1.17 times their covalent radii and 0.7 Å of both atoms' shortest: C–Mo 9.5 per nm² at 2.13–2.65 Å, Hf–Mo 5.3 per nm² at 2.60–3.61 Å, Hf–Si 4.2 per nm² at 2.78–2.95 Å", "structure": {"cell_A": [[0.0, 9.634, 0.0], [-9.784, 0.0, 0.0], [0.0, 0.0, 38.4]], "symbols": "Si Si Mo Mo Mo Mo Si Si Mo Mo Mo Mo Si Si Mo Mo Si Si Mo Mo Mo Mo Si Si Mo Mo Mo Mo Si Si Mo Mo Si Si Mo Mo Mo Mo Si Si Mo Mo Mo Mo Si Si Mo Mo Si Si Mo Mo Mo Mo Si Si Mo Mo Mo Mo Si Si Mo Mo Si Si Mo Mo Mo Mo Si Si Mo Mo Mo Mo Si Si Mo Mo Si Si Mo Mo Mo Mo Si Si Mo Mo Mo Mo Si Si Mo Mo Hf C Hf C Hf C Hf C Hf C Hf C Hf C Hf C Hf C Hf C Hf C Hf C Hf C Hf C Hf C Hf C Hf C Hf C Hf C Hf C Hf C Hf C Hf C Hf C Hf C Hf C Hf C Hf C Hf C Hf C Hf C Hf C Hf C Hf C Hf C Hf C Hf C Hf C Hf C Hf C Hf C Hf C Hf C Hf C Hf C", "substrate_atoms": 96, "positions_from_the_learned_potential_A": [[-2.46, 1.57, 6.86], [-4.89, 8.07, 6.86], [-2.44, 4.0, 7.56], [-4.89, 5.63, 7.56], [-0.0, 0.71, 7.96], [-2.45, 8.92, 7.96], [-9.78, 3.2, 8.33], [-2.45, 6.43, 8.34], [-9.78, 7.47, 9.33], [-2.44, 2.17, 9.33], [-1.22, 4.82, 10.04], [-3.67, 4.82, 10.04], [-1.22, 0.0, 10.07], [-3.67, 0.0, 10.06], [-4.89, 2.19, 10.77], [-2.44, 7.45, 10.77], [-4.89, 6.43, 11.67], [-2.45, 3.2, 11.67], [-4.89, 8.89, 12.19], [-2.45, 0.74, 12.19], [-2.45, 5.56, 12.7], [-0.0, 4.08, 12.7], [-2.45, 8.02, 13.24], [-0.0, 1.61, 13.24], [-2.45, 2.66, 14.11], [-0.0, 6.97, 14.11], [-3.67, 0.0, 14.85], [-1.22, 0.0, 14.85], [-3.67, 4.82, 14.85], [-1.22, 4.82, 14.85], [-2.45, 6.95, 15.6], [-4.89, 2.67, 15.59], [-2.44, 1.61, 16.45], [-4.9, 8.02, 16.46], [-2.45, 4.07, 17.01], [-4.88, 5.57, 17.02], [-9.78, 0.76, 17.45], [-2.45, 8.87, 17.45], [-0.05, 3.28, 18.05], [-2.45, 6.33, 18.1], [-9.77, 7.39, 18.92], [-2.45, 2.22, 18.89], [-1.18, 4.86, 20.07], [-3.72, 4.86, 20.07], [-1.22, 9.58, 19.56], [-3.68, 9.58, 19.56], [-4.69, 2.03, 20.21], [-2.45, 7.61, 20.18], [-7.35, 1.57, 6.86], [-9.78, 8.07, 6.86], [-7.33, 4.0, 7.56], [-9.78, 5.63, 7.56], [-4.9, 0.71, 7.96], [-7.34, 8.92, 7.96], [-4.88, 3.2, 8.33], [-7.34, 6.43, 8.34], [-4.89, 7.47, 9.33], [-7.33, 2.17, 9.33], [-6.11, 4.82, 10.04], [-8.56, 4.82, 10.04], [-6.12, 0.0, 10.07], [-8.56, 0.0, 10.06], [-9.78, 2.19, 10.77], [-7.34, 7.45, 10.77], [-9.78, 6.43, 11.67], [-7.34, 3.2, 11.67], [-9.78, 8.89, 12.19], [-7.34, 0.74, 12.19], [-7.34, 5.56, 12.7], [-4.89, 4.08, 12.7], [-7.34, 8.02, 13.24], [-4.89, 1.61, 13.24], [-7.34, 2.66, 14.11], [-4.89, 6.97, 14.11], [-8.56, 0.0, 14.85], [-6.12, 0.0, 14.85], [-8.56, 4.82, 14.85], [-6.12, 4.82, 14.85], [-7.34, 6.96, 15.58], [-9.78, 2.67, 15.59], [-7.34, 1.62, 16.49], [-9.78, 8.02, 16.46], [-7.34, 4.06, 17.04], [-0.02, 5.58, 17.02], [-4.89, 0.76, 17.45], [-7.34, 8.88, 17.48], [-4.84, 3.28, 18.05], [-7.34, 6.4, 18.01], [-4.91, 7.39, 18.92], [-7.34, 2.25, 18.96], [-6.13, 4.81, 19.68], [-8.55, 4.81, 19.68], [-6.11, 0.04, 19.59], [-8.56, 0.04, 19.6], [-0.2, 2.03, 20.21], [-7.34, 7.57, 20.26], [-5.71, 0.08, 31.46], [-4.08, 1.68, 31.54], [-4.08, 1.69, 29.19], [-5.71, 0.08, 29.25], [-5.71, 0.08, 26.91], [-4.08, 1.69, 26.91], [-4.08, 1.69, 24.58], [-5.71, 0.07, 24.57], [-5.73, 0.08, 22.34], [-4.16, 1.73, 22.25], [-5.71, 3.29, 31.46], [-4.08, 4.9, 31.54], [-4.08, 4.9, 29.19], [-5.71, 3.29, 29.25], [-5.71, 3.29, 26.91], [-4.08, 4.9, 26.91], [-4.09, 4.88, 24.61], [-5.73, 3.32, 24.58], [-5.77, 3.35, 22.36], [-4.04, 4.88, 22.22], [-5.71, 6.5, 31.46], [-4.08, 8.11, 31.54], [-4.08, 8.11, 29.19], [-5.71, 6.5, 29.25], [-5.71, 6.5, 26.91], [-4.08, 8.11, 26.91], [-4.07, 8.12, 24.62], [-5.71, 6.49, 24.54], [-5.56, 6.54, 22.29], [-4.0, 8.09, 22.22], [-2.45, 0.08, 31.46], [-0.82, 1.68, 31.54], [-0.82, 1.69, 29.19], [-2.45, 0.08, 29.25], [-2.45, 0.08, 26.91], [-0.82, 1.69, 26.91], [-0.82, 1.69, 24.58], [-2.45, 0.09, 24.55], [-2.45, 0.1, 22.26], [-0.74, 1.73, 22.25], [-2.45, 3.29, 31.46], [-0.82, 4.9, 31.54], [-0.82, 4.9, 29.19], [-2.45, 3.29, 29.25], [-2.45, 3.29, 26.91], [-0.82, 4.9, 26.91], [-0.81, 4.88, 24.61], [-2.45, 3.28, 24.57], [-2.45, 3.25, 22.3], [-0.86, 4.88, 22.22], [-2.45, 6.5, 31.46], [-0.82, 8.11, 31.54], [-0.82, 8.11, 29.19], [-2.45, 6.5, 29.25], [-2.45, 6.5, 26.91], [-0.82, 8.11, 26.91], [-0.83, 8.12, 24.62], [-2.45, 6.49, 24.66], [-2.45, 6.44, 22.53], [-0.9, 8.09, 22.22], [-8.97, 0.08, 31.46], [-7.34, 1.68, 31.54], [-7.34, 1.69, 29.19], [-8.97, 0.08, 29.25], [-8.97, 0.08, 26.91], [-7.34, 1.69, 26.91], [-7.34, 1.69, 24.62], [-8.98, 0.07, 24.57], [-8.95, 0.08, 22.34], [-7.34, 1.71, 22.31], [-8.97, 3.29, 31.46], [-7.34, 4.9, 31.54], [-7.34, 4.9, 29.19], [-8.97, 3.29, 29.25], [-8.97, 3.29, 26.91], [-7.34, 4.9, 26.91], [-7.34, 4.93, 24.69], [-8.95, 3.32, 24.58], [-8.91, 3.35, 22.36], [-7.34, 5.05, 21.54], [-8.97, 6.5, 31.46], [-7.34, 8.11, 31.54], [-7.34, 8.11, 29.19], [-8.97, 6.5, 29.25], [-8.97, 6.5, 26.91], [-7.34, 8.11, 26.91], [-7.34, 8.09, 24.57], [-8.97, 6.49, 24.54], [-9.12, 6.54, 22.29], [-7.34, 8.07, 22.28]], "relaxed_positions_A": [[-2.46, 1.57, 6.86], [-4.89, 8.07, 6.86], [-2.44, 4.0, 7.56], [-4.89, 5.63, 7.56], [-0.0, 0.71, 7.96], [-2.45, 8.92, 7.96], [-9.78, 3.2, 8.33], [-2.45, 6.43, 8.34], [-9.78, 7.47, 9.33], [-2.44, 2.17, 9.33], [-1.22, 4.82, 10.04], [-3.67, 4.82, 10.04], [-1.22, 0.0, 10.07], [-3.67, 0.0, 10.06], [-4.89, 2.19, 10.77], [-2.44, 7.45, 10.77], [-4.89, 6.43, 11.67], [-2.45, 3.2, 11.67], [-4.89, 8.89, 12.19], [-2.45, 0.74, 12.19], [-2.45, 5.56, 12.7], [0.0, 4.08, 12.7], [-2.45, 8.02, 13.24], [0.0, 1.61, 13.24], [-2.45, 2.66, 14.11], [0.0, 6.97, 14.11], [-3.67, 0.0, 14.85], [-1.22, 0.0, 14.85], [-3.67, 4.82, 14.85], [-1.22, 4.82, 14.85], [-2.45, 6.95, 15.61], [-4.89, 2.67, 15.59], [-2.45, 1.61, 16.44], [-4.89, 8.03, 16.45], [-2.45, 4.07, 17.04], [-4.89, 5.58, 17.01], [-9.78, 0.76, 17.46], [-2.45, 8.86, 17.46], [-0.06, 3.27, 18.07], [-2.45, 6.32, 18.11], [-9.76, 7.38, 18.9], [-2.45, 2.2, 18.88], [-1.15, 4.87, 20.05], [-3.75, 4.87, 20.05], [-1.21, 9.56, 19.59], [-3.68, 9.56, 19.59], [-4.68, 2.01, 20.23], [-2.45, 7.6, 20.2], [-7.35, 1.57, 6.86], [-9.78, 8.07, 6.86], [-7.33, 4.0, 7.56], [-9.78, 5.63, 7.56], [-4.9, 0.71, 7.96], [-7.34, 8.92, 7.96], [-4.88, 3.2, 8.33], [-7.34, 6.43, 8.34], [-4.89, 7.47, 9.33], [-7.33, 2.17, 9.33], [-6.11, 4.82, 10.04], [-8.56, 4.82, 10.04], [-6.12, 0.0, 10.07], [-8.56, 0.0, 10.06], [-9.78, 2.19, 10.77], [-7.34, 7.45, 10.77], [-9.78, 6.43, 11.67], [-7.34, 3.2, 11.67], [-9.78, 8.89, 12.19], [-7.34, 0.74, 12.19], [-7.34, 5.56, 12.7], [-4.89, 4.08, 12.7], [-7.34, 8.02, 13.24], [-4.89, 1.61, 13.24], [-7.34, 2.66, 14.11], [-4.89, 6.97, 14.11], [-8.56, 0.0, 14.85], [-6.12, 0.0, 14.85], [-8.56, 4.82, 14.85], [-6.12, 4.82, 14.85], [-7.34, 6.97, 15.57], [-9.78, 2.67, 15.59], [-7.34, 1.61, 16.47], [-9.78, 8.03, 16.45], [-7.34, 4.05, 17.04], [-0.0, 5.58, 17.01], [-4.9, 0.76, 17.46], [-7.34, 8.87, 17.47], [-4.83, 3.27, 18.07], [-7.34, 6.38, 18.02], [-4.91, 7.38, 18.9], [-7.34, 2.23, 18.96], [-6.12, 4.81, 19.7], [-8.56, 4.81, 19.7], [-6.11, 0.02, 19.61], [-8.57, 0.02, 19.61], [-0.21, 2.01, 20.23], [-7.34, 7.53, 20.27], [-5.71, 0.11, 31.51], [-4.08, 1.71, 31.6], [-4.08, 1.72, 29.24], [-5.71, 0.11, 29.3], [-5.71, 0.11, 26.96], [-4.08, 1.71, 26.96], [-4.08, 1.71, 24.62], [-5.7, 0.1, 24.61], [-5.74, 0.09, 22.36], [-4.16, 1.76, 22.28], [-5.71, 3.32, 31.51], [-4.08, 4.92, 31.6], [-4.08, 4.93, 29.24], [-5.71, 3.32, 29.3], [-5.71, 3.32, 26.96], [-4.08, 4.93, 26.96], [-4.09, 4.91, 24.65], [-5.73, 3.34, 24.62], [-5.77, 3.36, 22.38], [-4.04, 4.91, 22.25], [-5.71, 6.53, 31.51], [-4.08, 8.13, 31.6], [-4.08, 8.14, 29.24], [-5.71, 6.53, 29.3], [-5.71, 6.53, 26.96], [-4.08, 8.14, 26.96], [-4.07, 8.15, 24.66], [-5.71, 6.52, 24.59], [-5.58, 6.56, 22.3], [-3.99, 8.11, 22.28], [-2.45, 0.11, 31.51], [-0.82, 1.71, 31.6], [-0.82, 1.72, 29.24], [-2.45, 0.11, 29.3], [-2.45, 0.11, 26.96], [-0.82, 1.71, 26.96], [-0.82, 1.71, 24.62], [-2.45, 0.12, 24.6], [-2.45, 0.13, 22.26], [-0.73, 1.76, 22.28], [-2.45, 3.32, 31.51], [-0.82, 4.92, 31.6], [-0.82, 4.93, 29.24], [-2.45, 3.32, 29.3], [-2.45, 3.32, 26.96], [-0.82, 4.93, 26.96], [-0.8, 4.91, 24.65], [-2.45, 3.3, 24.6], [-2.45, 3.28, 22.32], [-0.85, 4.91, 22.25], [-2.45, 6.53, 31.51], [-0.82, 8.13, 31.6], [-0.82, 8.14, 29.24], [-2.45, 6.53, 29.3], [-2.45, 6.53, 26.96], [-0.82, 8.14, 26.96], [-0.83, 8.15, 24.66], [-2.45, 6.52, 24.69], [-2.45, 6.46, 22.54], [-0.9, 8.11, 22.28], [-8.97, 0.11, 31.51], [-7.34, 1.71, 31.6], [-7.34, 1.72, 29.24], [-8.97, 0.11, 29.3], [-8.97, 0.11, 26.96], [-7.34, 1.71, 26.96], [-7.34, 1.72, 24.66], [-8.98, 0.1, 24.61], [-8.94, 0.09, 22.36], [-7.34, 1.73, 22.37], [-8.97, 3.32, 31.51], [-7.34, 4.92, 31.6], [-7.34, 4.93, 29.24], [-8.97, 3.32, 29.3], [-8.97, 3.32, 26.96], [-7.34, 4.93, 26.96], [-7.34, 4.94, 24.73], [-8.95, 3.34, 24.62], [-8.92, 3.37, 22.38], [-7.34, 5.04, 21.61], [-8.97, 6.53, 31.51], [-7.34, 8.13, 31.6], [-7.34, 8.14, 29.24], [-8.97, 6.53, 29.3], [-8.97, 6.53, 26.96], [-7.34, 8.14, 26.96], [-7.34, 8.12, 24.62], [-8.97, 6.52, 24.59], [-9.1, 6.56, 22.3], [-7.34, 8.1, 22.32]], "largest_force_eV_per_A": 0.039}, "run_times": ["structure search with the learned potential PET-MAD and D3 (186 atoms): 241 s on 16 vCPUs (Intel Xeon).", "r²SCAN+rVV10 relaxation of a slab in our DFT code, 7 runs (90 to 186 atoms): 102 to 1,593 s each on 16 vCPUs (AMD EPYC, Intel Xeon).", "r²SCAN+rVV10 single point of a slab in our DFT code, 3 runs (186 atoms): 268 to 477 s each on 60 vCPUs (AMD EPYC).", "r²SCAN+rVV10 single point of a slab in our DFT code, 4 runs (90 to 96 atoms): 61 to 187 s each on 16 vCPUs (AMD EPYC, Intel Xeon)."]}